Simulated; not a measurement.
{"formula": "BaScPuO6", "space_group": "P-31c", "property": "electric field gradients and quadrupole couplings", "method": {"name": "r²SCAN+U (U = 1 eV on Pu)", "program": "dft", "known_error": "In our tests on 74 crystals, none a known magnet or with a U, 83 quadrupole couplings lay typically 10% from the measured ones, but small ones can be far off, and in four salts with nearly degenerate d orbitals Fe's Mössbauer splittings were mostly 1.6 to 3 times too large."}, "notes": ["The gradients are for atoms at rest. Vzz is the tensor's principal value of largest size. A coupling is the size of eQVzz/h, for the isotope's tabulated quadrupole moment Q (Stone, IAEA, INDC(NDS)-0833, 2021).", "Spin–orbit coupling is left out, which can move the gradients at and beside Pu. In our tests it moved some heavy elements' by next to nothing, and Bi's in Bi₂Se₃ by over half.", "The gradients are those of the magnetic state, whose order, uneven filling of the orbitals or slight distortion can give a site a gradient or an asymmetry that the structure's symmetry forbids. Where it makes a site's atoms differ, the largest is given. An NQR line leaves out the hyperfine field of that order, which would split it.", "The remaining notes are on the crystal's structure and ground state.", "With spin–orbit coupling a gap in r²SCAN+U is usually too narrow, so it needn't be nearer the real one than the gap without.", "r²SCAN+U can choose the wrong magnetic order, or give one to a crystal that really has none."], "caution": "The crystal's structure or ground state is in some doubt; see the notes after the results.", "structure": {"cell": {"a": 5.538, "c": 11.261}, "sites": [["Ba", "2b", 0, 0, 0], ["Sc", "2c", "1/3", "2/3", 0.25], ["Pu", "2d", "2/3", "1/3", 0.25], ["O", "12i", 0.015, 0.3843, 0.6526]], "relaxed_in": "r²SCAN+U (U = 1 eV on Pu)", "starting_structure": "a calculated one from the Alexandria database"}, "values": {"sites": {"Ba": {"Vzz_1e21_V_per_m2": -7.42, "asymmetry": 0.0, "isotope": "137Ba", "quadrupole_coupling_size_MHz": 42.4, "highest_NQR_line_MHz": 21.2}, "Sc": {"Vzz_1e21_V_per_m2": 1.49, "asymmetry": 0.0, "Vzz_axis": "along c", "isotope": "45Sc", "quadrupole_coupling_size_MHz": 7.93, "highest_NQR_line_MHz": 1.7}, "Pu": {"Vzz_1e21_V_per_m2": null}, "O": {"Vzz_1e21_V_per_m2": 4.8, "asymmetry": 0.02, "isotope": "17O", "quadrupole_coupling_size_MHz": 2.97, "highest_NQR_line_MHz": 0.891}}}, "ground_state": {"method": "r²SCAN+U", "program": "dft", "energy_above_hull_meV_per_atom": 76, "magnetic_order": "ferromagnetic", "kind_of_order_is_decided_in_this_method": false}, "notes_on_the_results": {"notes": ["In 10²¹ V/m², Vzz comes out as +20.2 (asymmetry 0.00) at Pu. That isn't given as a value, since the f shell may be partly filled, and this calculation can't be relied on for which of its orbitals are filled.", "The remaining notes are on the crystal's structure and ground state.", "The ground state's moments on plutonium are the spins alone, without the orbital moments that spin–orbit coupling brings. The real moments on plutonium, and their order, may be quite different, or they may vanish.", "The magnetic order is undecided, since the lowest states are too close to rank with confidence.", "The gap depends on the order: in r²SCAN+U and on the same k-points, another state, with opposed spins and no net moment, has a gap that is 0.06 eV wider.", "The electrons with a U may settle in several states, and this is the lowest that a search found in this cell."]}, "run_times": {"this_property": ["r²SCAN+U single point with electric field gradients (18 atoms, 196 k-points, spin-polarised): 23 s on 16 vCPUs (Intel Xeon)."]}}